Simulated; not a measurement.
{"formula": "Nb4GeC2As", "space_group": "P-6m2", "property": "orbital make-up of the electronic states", "method": {"name": "r²SCAN, with Löwdin's projections of the states", "program": "our DFT code", "known_error": "In our tests on 61 crystals, our DFT code and VASP agreed within 0.05 eV on a centre and 1 point on a share nine times in ten, but another choice of orbitals often changes a share by 10 to 60% of itself, and typically moves a centre by 0.1 eV, or by 0.3 for an early metal's d and 0.7 for a metal's p."}, "notes": ["Our DFT code projects the states on free atoms' orbitals, made orthogonal by Löwdin's method, and our own script averages over energy, so counts and shares are approximate.", "A shell's centre is the mean energy of the middle 80% of its filled states, over all its element's atoms, and its marks are the means around their 10% and 90% points. Its count includes its share of the bonds, so a formally empty shell has one too.", "Energies are from the Fermi level, and states are counted down to −17 eV. A shell may have gaps between its marks, so its centre is a mean and needn't be a level. Weight in a distant band can pull a mark far out, and the centre too.", "Densities of states are of both spins, and are converged to about 5%, except beside narrow peaks and in dips. Those at the Fermi level are averaged over about 0.1 eV, so beside a steep edge they take in its tail.", "The rest of the states lies in shells that aren't named, such as most elements' outer s, or in no orbital, as between the atoms. Most metals' empty p shells aren't projected on, so their neighbours' counts and shares take in part of that weight."], "structure": {"cell": {"a": 3.312, "c": 12.1}, "sites": [["Nb", "2g", 0, 0, 0.347], ["Nb", "2h", "1/3", "2/3", 0.1586], ["Ge", "1a", 0, 0, 0], ["C", "2i", "2/3", "1/3", 0.2517], ["As", "1d", "1/3", "2/3", 0.5]], "relaxed_in": "r²SCAN", "starting_structure": "a calculated one from the Open Quantum Materials Database"}, "values": {"filled_shells": {"Nb 4d": {"electrons_per_atom": 4.1, "centre_eV": -3.56, "lower_mark_eV": null, "upper_mark_eV": -0.8}, "Ge 4s": {"electrons_per_atom": 1.3, "centre_eV": -8.98, "lower_mark_eV": -10.4, "upper_mark_eV": -5.7}, "Ge 4p": {"electrons_per_atom": 2.8, "centre_eV": -3.07, "lower_mark_eV": -6.2, "upper_mark_eV": -0.8}, "C 2p": {"electrons_per_atom": 3.2, "centre_eV": -4.66, "lower_mark_eV": -6.1, "upper_mark_eV": -3.0}, "As 4s": {"electrons_per_atom": 1.5, "centre_eV": -11.99, "lower_mark_eV": -13.2, "upper_mark_eV": -8.8}, "As 4p": {"electrons_per_atom": 3.6, "centre_eV": -4.09, "lower_mark_eV": -6.4, "upper_mark_eV": -1.6}}, "states_at_the_fermi_level_per_eV_per_atom": 0.34, "mean_states_per_eV_per_atom_in_ranges_from_the_fermi_level": {"−1.5 to 0 eV": 0.33, "−0.3 to 0 eV": 0.31, "0 to 0.3 eV": 0.36, "0 to 1.5 eV": 0.46}, "shares_at_the_fermi_level_percent": {"Nb 4d": 73, "Ge 4p": 10, "C 2p": 8, "As 4p": 5, "Ge 4s": 1, "As 4s": 1, "the rest": 2}, "states_at_the_fermi_level_per_eV_per_atom_of_its_element": {"Nb 4d": 0.49, "Ge 4s": 0.027, "Ge 4p": 0.28, "C 2p": 0.1, "As 4s": 0.016, "As 4p": 0.15}}, "ground_state": {"method": "r²SCAN", "program": "our DFT code", "energy_above_hull_meV_per_atom": 3, "magnetic_order": "none"}, "notes_on_the_results": {"notes": ["Part of Nb 4d lies far down, among the s bands, which pull its lower mark down to −8.6 eV, so that isn't given as a value.", "Within 1.5 eV of the Fermi level the density of states, per eV and atom and averaged over about 0.1 eV, is highest (0.76) at the upper end of that range. Within 1.5 eV of the Fermi level it is lowest (0.27) at −1.15 eV."]}, "run_times": {"this_property": ["Our DFT code, r²SCAN single point with density of states (8 atoms, 432 k-points, 3,174-point k-mesh for the density of states): 62 s on 4 vCPUs (AMD EPYC)."]}}